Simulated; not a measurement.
{"material": "amorphous Ti₀.₈Y₀.₂O₁.₆₃N₀.₁₈ on 4H-SiC", "family": "amorphous insulators on GaN and silicon carbide", "design": {"channel": "4H-SiC", "host": "Ti", "guest": "Y", "share": 0.2, "nitrogen": 0.1}, "what": "one periodic stack of amorphous Ti₀.₈Y₀.₂O₁.₆₃N₀.₁₈ and 4H-SiC(0001), with two interfaces", "formula": "Ti28Y7C120H24N7O68Si120", "method": "Quenched from the melt with the learned potential PET-MAD, and partly relaxed in r²SCAN with the channel's inner planes held. The barriers use this stack's line-up, HSE06 edges for the channel, and dielectric-dependent PBE0 edges for the vibrating glass. The channel is two mirrored halves, whose backs are capped with hydrogen and face each other across a gap.", "check_against_measurements": {"summary": "Barriers for holes were compared with 18 photoemission values from three groups, mostly of simple oxides on GaN. A change of insulator within one group's values was 0.63 eV off, against 1.03 eV for predicting no change, but among the metal oxides alone it was hardly better than predicting no change. Barriers for electrons failed the same check (1.6 eV off, no better than no change), and oxynitrides, the interface's own dipole and the other properties are unchecked.", "properties": {"barrier for holes": {"bar": "missed, with an error in a change of 0.63 eV, where 0.5 was allowed and predicting no change gives 1.03", "least_change_taken_as_resolved": "0.65 eV"}}, "failed": {"barrier for electrons": "an error in a change of 1.63 eV, against a bar of 0.50 and 1.60 for predicting no change"}}, "known_limit": "Against 12 measured cases on GaN and SiC, ten of this method's conduction edges were within about 0.8 eV, as often high as low. MgO's was about 3 eV too low, and that of an oxide of Al and Ti 1.5 eV too high. So a change in the barrier for electrons between insulators was no better than predicting none.", "caveats": ["By our own rule, a cell is partly crystallised if its cations' strongest Bragg peak is over half a perfect crystal's. Glassy ones have 0.15 to 0.4 of it, and some lie between.", "The hybrid's gaps of these glasses can miss those of real films by about 2 eV either way. Silica's is 9.9 eV against a measured 8.9 (Afanas'ev and Stesmans, 2000), and MgO's barriers on GaN are 2.3 eV for holes and 0.1 for electrons, against a measured 1.2 and 2.8 (Supardan and colleagues, 2019)."], "quench_ps": 13.8, "partly_crystallised": false, "strongest_bragg_peak_of_the_cations": 0.393, "barriers_ev": {"electrons": -0.396, "holes": 1.206}, "r2scan_gap_at_one_k_point_ev": 1.781, "largest_force_left_ev_angstrom": 0.355, "structure_from_learned_potential": {"lattice_angstrom": [[9.228, 5.328, 0.0], [-9.228, 5.328, 0.0], [0.0, 0.0, 44.365]], "sites_fractional": [["Si", 0.0008, 0.5021, 0.619], ["Si", 0.1638, 0.8354, 0.6178], ["Si", 0.9975, 0.0053, 0.6178], ["Si", 0.1642, 0.3392, 0.619], ["Si", 0.3372, 0.6688, 0.6195], ["Si", 0.3329, 0.1683, 0.6165], ["Si", 0.4987, 0.4995, 0.6166], ["Si", 0.6684, 0.836, 0.6174], ["Si", 0.4968, 0.9986, 0.6178], ["Si", 0.668, 0.3374, 0.6162], ["Si", 0.8314, 0.6723, 0.6188], ["Si", 0.83, 0.1679, 0.6183], ["C", 0.169, 0.6691, 0.6048], ["C", 0.331, 0.0005, 0.6033], ["C", 0.1668, 0.1718, 0.6043], ["C", 0.3331, 0.5024, 0.604], ["C", 0.5002, 0.8339, 0.6038], ["C", 0.4996, 0.3342, 0.6027], ["C", 0.6648, 0.667, 0.6034], ["C", 0.8321, 0.003, 0.603], ["C", 0.6632, 0.1674, 0.6037], ["C", 0.8355, 0.5054, 0.6043], ["C", 0.9987, 0.8367, 0.6037], ["C", 0.9976, 0.3353, 0.6038], ["Si", 0.1673, 0.6669, 0.5616], ["Si", 0.3328, 0.9998, 0.5609], ["Si", 0.1664, 0.1678, 0.5613], ["Si", 0.3331, 0.5007, 0.5612], ["Si", 0.4998, 0.8331, 0.5612], ["Si", 0.4998, 0.3333, 0.5605], ["Si", 0.6665, 0.6668, 0.561], ["Si", 0.8331, 0.0006, 0.561], ["Si", 0.666, 0.1665, 0.5611], ["Si", 0.8343, 0.5013, 0.5613], ["Si", 0.9996, 0.8337, 0.5612], ["Si", 0.9996, 0.3337, 0.5614], ["C", 0.1667, 0.5, 0.5469], ["C", 0.3333, 0.8333, 0.5469], ["C", 0.1667, 1.0, 0.5469], ["C", 0.3333, 0.3333, 0.5469], ["C", 0.5, 0.6667, 0.5469], ["C", 0.5, 0.1667, 0.5469], ["C", 0.6667, 0.5, 0.5469], ["C", 0.8333, 0.8333, 0.5469], ["C", 0.6667, 1.0, 0.5469], ["C", 0.8333, 0.3333, 0.5469], ["C", 0.0, 0.6667, 0.5469], ["C", 0.0, 0.1667, 0.5469], ["Si", 0.1667, 0.5, 0.5042], ["Si", 0.3333, 0.8333, 0.5042], ["Si", 0.1667, 1.0, 0.5042], ["Si", 0.3333, 0.3333, 0.5042], ["Si", 0.5, 0.6667, 0.5042], ["Si", 0.5, 0.1667, 0.5042], ["Si", 0.6667, 0.5, 0.5042], ["Si", 0.8333, 0.8333, 0.5042], ["Si", 0.6667, 1.0, 0.5042], ["Si", 0.8333, 0.3333, 0.5042], ["Si", 0.0, 0.6667, 0.5042], ["Si", 0.0, 0.1667, 0.5042], ["C", 0.1667, 0.6667, 0.49], ["C", 0.3333, 0.0, 0.49], ["C", 0.1667, 0.1667, 0.49], ["C", 0.3333, 0.5, 0.49], ["C", 0.5, 0.8333, 0.49], ["C", 0.5, 0.3333, 0.49], ["C", 0.6667, 0.6667, 0.49], ["C", 0.8333, 0.0, 0.49], ["C", 0.6667, 0.1667, 0.49], ["C", 0.8333, 0.5, 0.49], ["C", 0.0, 0.8333, 0.49], ["C", 0.0, 0.3333, 0.49], ["Si", 0.1667, 0.6667, 0.4474], ["Si", 0.3333, 0.0, 0.4474], ["Si", 0.1667, 0.1667, 0.4474], ["Si", 0.3333, 0.5, 0.4474], ["Si", 0.5, 0.8333, 0.4474], ["Si", 0.5, 0.3333, 0.4474], ["Si", 0.6667, 0.6667, 0.4474], ["Si", 0.8333, 0.0, 0.4474], ["Si", 0.6667, 0.1667, 0.4474], ["Si", 0.8333, 0.5, 0.4474], ["Si", 0.0, 0.8333, 0.4474], ["Si", 0.0, 0.3333, 0.4474], ["C", 1.0, 0.5, 0.4334], ["C", 0.1667, 0.8333, 0.4334], ["C", 0.0, 0.0, 0.4334], ["C", 0.1667, 0.3333, 0.4334], ["C", 0.3333, 0.6667, 0.4334], ["C", 0.3333, 0.1667, 0.4334], ["C", 0.5, 0.5, 0.4334], ["C", 0.6667, 0.8333, 0.4334], ["C", 0.5, 1.0, 0.4334], ["C", 0.6667, 0.3333, 0.4334], ["C", 0.8333, 0.6667, 0.4334], ["C", 0.8333, 0.1667, 0.4334], ["Si", 1.0, 0.5, 0.3907], ["Si", 0.1667, 0.8333, 0.3907], ["Si", 0.0, 0.0, 0.3907], ["Si", 0.1667, 0.3333, 0.3907], ["Si", 0.3333, 0.6667, 0.3907], ["Si", 0.3333, 0.1667, 0.3907], ["Si", 0.5, 0.5, 0.3907], ["Si", 0.6667, 0.8333, 0.3907], ["Si", 0.5, 1.0, 0.3907], ["Si", 0.6667, 0.3333, 0.3907], ["Si", 0.8333, 0.6667, 0.3907], ["Si", 0.8333, 0.1667, 0.3907], ["C", 0.1667, 0.6667, 0.3765], ["C", 0.3333, 0.0, 0.3765], ["C", 0.1667, 0.1667, 0.3765], ["C", 0.3333, 0.5, 0.3765], ["C", 0.5, 0.8333, 0.3765], ["C", 0.5, 0.3333, 0.3765], ["C", 0.6667, 0.6667, 0.3765], ["C", 0.8333, 0.0, 0.3765], ["C", 0.6667, 0.1667, 0.3765], ["C", 0.8333, 0.5, 0.3765], ["C", 0.0, 0.8333, 0.3765], ["C", 0.0, 0.3333, 0.3765], ["H", 0.1667, 0.6667, 0.3524], ["H", 0.3333, 0.0, 0.3524], ["H", 0.1667, 0.1667, 0.3524], ["H", 0.3333, 0.5, 0.3524], ["H", 0.5, 0.8333, 0.3524], ["H", 0.5, 0.3333, 0.3524], ["H", 0.6667, 0.6667, 0.3524], ["H", 0.8333, 0.0, 0.3524], ["H", 0.6667, 0.1667, 0.3524], ["H", 0.8333, 0.5, 0.3524], ["H", 0.0, 0.8333, 0.3524], ["H", 0.0, 0.3333, 0.3524], ["Si", 0.0008, 0.5017, 0.0079], ["Si", 0.1692, 0.8377, 0.0003], ["Si", 0.9981, 0.0016, 0.9991], ["Si", 0.1719, 0.3369, 0.998], ["Si", 0.3371, 0.6706, 0.0007], ["Si", 0.3342, 0.1735, 0.9988], ["Si", 0.5027, 0.5056, 0.0001], ["Si", 0.6691, 0.8371, 0.9997], ["Si", 0.503, 0.0068, 0.0003], ["Si", 0.6662, 0.3335, 0.9992], ["Si", 0.8341, 0.674, 0.9998], ["Si", 0.8337, 0.1663, 0.9991], ["C", 0.1685, 0.6692, 0.0145], ["C", 0.3351, 0.0055, 0.0138], ["C", 0.1656, 0.1685, 0.0134], ["C", 0.3343, 0.5034, 0.0143], ["C", 0.5022, 0.8384, 0.0141], ["C", 0.5027, 0.3374, 0.0139], ["C", 0.668, 0.6708, 0.0148], ["C", 0.8339, 0.0022, 0.0144], ["C", 0.6692, 0.1702, 0.0141], ["C", 0.8334, 0.5032, 0.0134], ["C", 0.0025, 0.8367, 0.0139], ["C", 0.0025, 0.3348, 0.0132], ["Si", 0.1676, 0.6675, 0.0577], ["Si", 0.3337, 0.0018, 0.0565], ["Si", 0.1666, 0.1669, 0.0561], ["Si", 0.3338, 0.5003, 0.0566], ["Si", 0.501, 0.8344, 0.0567], ["Si", 0.5001, 0.3336, 0.0564], ["Si", 0.6668, 0.6677, 0.0568], ["Si", 0.8331, 1.0, 0.0566], ["Si", 0.6664, 0.1667, 0.0566], ["Si", 0.8323, 0.5004, 0.0573], ["Si", 0.0004, 0.8347, 0.0565], ["Si", 0.0007, 0.3326, 0.0571], ["C", 0.1667, 0.5, 0.0708], ["C", 0.3333, 0.8333, 0.0708], ["C", 0.1667, 1.0, 0.0708], ["C", 0.3333, 0.3333, 0.0708], ["C", 0.5, 0.6667, 0.0708], ["C", 0.5, 0.1667, 0.0708], ["C", 0.6667, 0.5, 0.0708], ["C", 0.8333, 0.8333, 0.0708], ["C", 0.6667, 1.0, 0.0708], ["C", 0.8333, 0.3333, 0.0708], ["C", 0.0, 0.6667, 0.0708], ["C", 0.0, 0.1667, 0.0708], ["Si", 0.1667, 0.5, 0.1135], ["Si", 0.3333, 0.8333, 0.1135], ["Si", 0.1667, 1.0, 0.1135], ["Si", 0.3333, 0.3333, 0.1135], ["Si", 0.5, 0.6667, 0.1135], ["Si", 0.5, 0.1667, 0.1135], ["Si", 0.6667, 0.5, 0.1135], ["Si", 0.8333, 0.8333, 0.1135], ["Si", 0.6667, 1.0, 0.1135], ["Si", 0.8333, 0.3333, 0.1135], ["Si", 0.0, 0.6667, 0.1135], ["Si", 0.0, 0.1667, 0.1135], ["C", 0.1667, 0.6667, 0.1277], ["C", 0.3333, 0.0, 0.1277], ["C", 0.1667, 0.1667, 0.1277], ["C", 0.3333, 0.5, 0.1277], ["C", 0.5, 0.8333, 0.1277], ["C", 0.5, 0.3333, 0.1277], ["C", 0.6667, 0.6667, 0.1277], ["C", 0.8333, 0.0, 0.1277], ["C", 0.6667, 0.1667, 0.1277], ["C", 0.8333, 0.5, 0.1277], ["C", 0.0, 0.8333, 0.1277], ["C", 0.0, 0.3333, 0.1277], ["Si", 0.1667, 0.6667, 0.1703], ["Si", 0.3333, 0.0, 0.1703], ["Si", 0.1667, 0.1667, 0.1703], ["Si", 0.3333, 0.5, 0.1703], ["Si", 0.5, 0.8333, 0.1703], ["Si", 0.5, 0.3333, 0.1703], ["Si", 0.6667, 0.6667, 0.1703], ["Si", 0.8333, 0.0, 0.1703], ["Si", 0.6667, 0.1667, 0.1703], ["Si", 0.8333, 0.5, 0.1703], ["Si", 0.0, 0.8333, 0.1703], ["Si", 0.0, 0.3333, 0.1703], ["C", 1.0, 0.5, 0.1843], ["C", 0.1667, 0.8333, 0.1843], ["C", 0.0, 0.0, 0.1843], ["C", 0.1667, 0.3333, 0.1843], ["C", 0.3333, 0.6667, 0.1843], ["C", 0.3333, 0.1667, 0.1843], ["C", 0.5, 0.5, 0.1843], ["C", 0.6667, 0.8333, 0.1843], ["C", 0.5, 1.0, 0.1843], ["C", 0.6667, 0.3333, 0.1843], ["C", 0.8333, 0.6667, 0.1843], ["C", 0.8333, 0.1667, 0.1843], ["Si", 1.0, 0.5, 0.227], ["Si", 0.1667, 0.8333, 0.227], ["Si", 0.0, 0.0, 0.227], ["Si", 0.1667, 0.3333, 0.227], ["Si", 0.3333, 0.6667, 0.227], ["Si", 0.3333, 0.1667, 0.227], ["Si", 0.5, 0.5, 0.227], ["Si", 0.6667, 0.8333, 0.227], ["Si", 0.5, 1.0, 0.227], ["Si", 0.6667, 0.3333, 0.227], ["Si", 0.8333, 0.6667, 0.227], ["Si", 0.8333, 0.1667, 0.227], ["C", 0.1667, 0.6667, 0.2412], ["C", 0.3333, 0.0, 0.2412], ["C", 0.1667, 0.1667, 0.2412], ["C", 0.3333, 0.5, 0.2412], ["C", 0.5, 0.8333, 0.2412], ["C", 0.5, 0.3333, 0.2412], ["C", 0.6667, 0.6667, 0.2412], ["C", 0.8333, 0.0, 0.2412], ["C", 0.6667, 0.1667, 0.2412], ["C", 0.8333, 0.5, 0.2412], ["C", 0.0, 0.8333, 0.2412], ["C", 0.0, 0.3333, 0.2412], ["H", 0.1667, 0.6667, 0.2653], ["H", 0.3333, 0.0, 0.2653], ["H", 0.1667, 0.1667, 0.2653], ["H", 0.3333, 0.5, 0.2653], ["H", 0.5, 0.8333, 0.2653], ["H", 0.5, 0.3333, 0.2653], ["H", 0.6667, 0.6667, 0.2653], ["H", 0.8333, 0.0, 0.2653], ["H", 0.6667, 0.1667, 0.2653], ["H", 0.8333, 0.5, 0.2653], ["H", 0.0, 0.8333, 0.2653], ["H", 0.0, 0.3333, 0.2653], ["Y", 0.7024, 0.5128, 0.9298], ["O", 0.5993, 0.9412, 0.7961], ["O", 0.6647, 0.3496, 0.6534], ["O", 0.8437, 0.5987, 0.7312], ["Ti", 0.8794, 0.5109, 0.8739], ["O", 0.4929, 0.4817, 0.6538], ["O", 0.2104, 0.1949, 0.7024], ["O", 0.0087, 0.1357, 0.8318], ["Ti", 0.3504, 0.8586, 0.9418], ["Ti", 0.3344, 0.8395, 0.6808], ["Ti", 0.2324, 0.5651, 0.7954], ["O", 0.7714, 0.8356, 0.8349], ["O", 0.9857, 0.3593, 0.7084], ["Ti", 0.4923, 0.0918, 0.8554], ["Ti", 0.8389, 0.8097, 0.7936], ["O", 0.7187, 0.0271, 0.8541], ["N", 0.1866, 0.3684, 0.7881], ["O", 0.338, 0.1956, 0.9624], ["Y", 0.9678, 0.6616, 0.6884], ["O", 0.424, 0.5974, 0.8085], ["O", 0.2956, 0.915, 0.7606], ["O", 0.4776, 0.362, 0.91], ["O", 0.2651, 0.8756, 0.9068], ["O", 0.3746, 0.6915, 0.762], ["Ti", 0.5094, 0.3038, 0.6769], ["O", 0.9585, 0.8049, 0.9152], ["O", 0.3573, 0.5247, 0.911], ["O", 0.5546, 0.4436, 0.8256], ["O", 0.8272, 0.6771, 0.9637], ["O", 0.5024, 0.0136, 0.9624], ["O", 0.6693, 0.8332, 0.9626], ["O", 0.3211, 0.0867, 0.8632], ["Ti", 0.2026, 0.1427, 0.8442], ["O", 0.1621, 0.364, 0.6552], ["O", 0.5838, 0.1469, 0.889], ["N", 0.0066, 0.8284, 0.773], ["O", 0.4758, 0.9757, 0.6542], ["N", 0.3515, 0.1685, 0.7467], ["O", 0.3005, 0.4779, 0.7105], ["Ti", 0.7114, 0.4308, 0.8148], ["Y", 0.7694, 0.1834, 0.6989], ["Ti", 0.6442, 0.5097, 0.7476], ["Ti", 0.186, 0.0133, 0.7699], ["O", 0.69, 0.6889, 0.7681], ["O", 0.8165, 0.1678, 0.6542], ["O", 0.7372, 0.5497, 0.8776], ["Y", 0.2984, 0.7054, 0.8747], ["N", 0.4977, 0.5106, 0.9617], ["O", 0.2874, 0.9758, 0.7005], ["O", 0.3461, 0.6708, 0.6574], ["Y", 0.7126, 0.1965, 0.9297], ["O", 0.1949, 0.593, 0.832], ["O", 0.85, 0.9876, 0.903], ["Ti", 0.4715, 0.5684, 0.6897], ["O", 0.5355, 0.4388, 0.7075], ["O", 0.162, 0.8383, 0.6551], ["O", 0.6223, 0.099, 0.7486], ["Ti", 0.2678, 0.2889, 0.7393], ["O", 0.8484, 0.4184, 0.9102], ["Ti", 0.8718, 0.9934, 0.8602], ["Ti", 0.5869, 0.8603, 0.8358], ["O", 0.4454, 0.425, 0.7631], ["N", 0.9935, 0.0117, 0.6562], ["O", 0.4587, 0.8116, 0.9158], ["O", 0.6578, 0.6946, 0.9151], ["O", 0.5844, 0.1934, 0.8181], ["O", 0.1029, 0.6125, 0.7696], ["Ti", 0.4301, 0.0658, 0.7313], ["O", 0.4309, 0.8989, 0.8472], ["N", 0.1783, 0.6681, 0.7035], ["O", 0.3408, 0.1704, 0.654], ["O", 0.8304, 0.6853, 0.6555], ["O", 0.6789, 0.8346, 0.6539], ["Ti", 0.3836, 0.4197, 0.8038], ["O", 0.0062, 0.5103, 0.6561], ["O", 0.3014, 0.3371, 0.8466], ["O", 0.0617, 0.6891, 0.8718], ["Ti", 0.6698, 0.1352, 0.7884], ["O", 0.6135, 0.7119, 0.7091], ["Ti", 0.0047, 0.1821, 0.7907], ["O", 0.6741, 0.3345, 0.9624], ["Ti", 0.0994, 0.8598, 0.8894], ["O", 0.4452, 0.8735, 0.7158], ["O", 0.8545, 0.6304, 0.8095], ["O", 0.9736, 0.9845, 0.9626], ["Ti", 0.9339, 0.6248, 0.7704], ["O", 0.2348, 0.1045, 0.8064], ["Ti", 0.3529, 0.3549, 0.94], ["Y", 0.6247, 0.8567, 0.7474], ["O", 0.8517, 0.975, 0.7796], ["O", 0.9893, 0.8781, 0.7026], ["Ti", 0.1342, 0.4718, 0.6859], ["O", 0.189, 0.8296, 0.9643], ["O", 0.5008, 0.7085, 0.8613], ["O", 0.346, 0.6914, 0.9639], ["O", 0.8334, 0.4013, 0.8411], ["Ti", 0.2628, 0.7413, 0.7421], ["Ti", 0.8312, 0.8906, 0.6818], ["Ti", 0.1477, 0.0274, 0.6822], ["O", 0.8666, 0.233, 0.7882], ["Ti", 0.8376, 0.8685, 0.9339], ["O", 0.0502, 0.9812, 0.8671], ["Ti", 0.4942, 0.6724, 0.9342], ["Y", 0.5098, 0.5105, 0.872], ["N", 0.7164, 0.4207, 0.7727], ["O", 0.836, 0.168, 0.9632], ["O", 0.7894, 0.9932, 0.7098], ["O", 0.5628, 0.204, 0.7016], ["O", 0.1867, 0.3419, 0.9618], ["O", 0.102, 0.1346, 0.7577]]}, "structure_after_r2scan": {"lattice_angstrom": [[9.228, 5.328, 0.0], [-9.228, 5.328, 0.0], [0.0, 0.0, 44.365]], "sites_fractional": [["Si", 0.0015, 0.4992, 0.6181], ["Si", 0.1661, 0.8343, 0.6176], ["Si", 0.999, 0.0027, 0.6179], ["Si", 0.1658, 0.3371, 0.6177], ["Si", 0.3349, 0.6699, 0.617], ["Si", 0.3325, 0.1664, 0.6167], ["Si", 0.4991, 0.5012, 0.6159], ["Si", 0.6696, 0.8352, 0.6175], ["Si", 0.4992, 0.0011, 0.6178], ["Si", 0.6642, 0.3316, 0.6171], ["Si", 0.8313, 0.6696, 0.6182], ["Si", 0.8316, 0.1668, 0.6184], ["C", 0.1665, 0.6678, 0.6036], ["C", 0.3322, 0.9997, 0.6031], ["C", 0.1669, 0.1695, 0.6041], ["C", 0.333, 0.5026, 0.6032], ["C", 0.5022, 0.8357, 0.604], ["C", 0.4989, 0.3335, 0.6031], ["C", 0.6664, 0.6675, 0.603], ["C", 0.8337, 0.002, 0.6033], ["C", 0.6654, 0.1667, 0.6035], ["C", 0.8331, 0.5012, 0.6051], ["C", 0.9996, 0.8346, 0.6039], ["C", 0.9983, 0.3332, 0.6034], ["Si", 0.1665, 0.6668, 0.5611], ["Si", 0.333, 0.9996, 0.5609], ["Si", 0.1664, 0.167, 0.5612], ["Si", 0.333, 0.5006, 0.5608], ["Si", 0.5007, 0.8339, 0.5612], ["Si", 0.4996, 0.3329, 0.5607], ["Si", 0.6669, 0.667, 0.5608], ["Si", 0.8335, 0.0005, 0.5611], ["Si", 0.6664, 0.1663, 0.5611], ["Si", 0.8333, 0.5002, 0.5616], ["Si", 0.9999, 0.8335, 0.5612], ["Si", 0.9995, 0.3331, 0.5612], ["C", 0.1667, 0.5, 0.5469], ["C", 0.3333, 0.8333, 0.5469], ["C", 0.1667, 1.0, 0.5469], ["C", 0.3333, 0.3333, 0.5469], ["C", 0.5, 0.6667, 0.5469], ["C", 0.5, 0.1667, 0.5469], ["C", 0.6667, 0.5, 0.5469], ["C", 0.8333, 0.8333, 0.5469], ["C", 0.6667, 1.0, 0.5469], ["C", 0.8333, 0.3333, 0.5469], ["C", 0.0, 0.6667, 0.5469], ["C", 0.0, 0.1667, 0.5469], ["Si", 0.1667, 0.5, 0.5042], ["Si", 0.3333, 0.8333, 0.5042], ["Si", 0.1667, 1.0, 0.5042], ["Si", 0.3333, 0.3333, 0.5042], ["Si", 0.5, 0.6667, 0.5042], ["Si", 0.5, 0.1667, 0.5042], ["Si", 0.6667, 0.5, 0.5042], ["Si", 0.8333, 0.8333, 0.5042], ["Si", 0.6667, 1.0, 0.5042], ["Si", 0.8333, 0.3333, 0.5042], ["Si", 0.0, 0.6667, 0.5042], ["Si", 0.0, 0.1667, 0.5042], ["C", 0.1667, 0.6667, 0.49], ["C", 0.3333, 0.0, 0.49], ["C", 0.1667, 0.1667, 0.49], ["C", 0.3333, 0.5, 0.49], ["C", 0.5, 0.8333, 0.49], ["C", 0.5, 0.3333, 0.49], ["C", 0.6667, 0.6667, 0.49], ["C", 0.8333, 0.0, 0.49], ["C", 0.6667, 0.1667, 0.49], ["C", 0.8333, 0.5, 0.49], ["C", 0.0, 0.8333, 0.49], ["C", 0.0, 0.3333, 0.49], ["Si", 0.1667, 0.6667, 0.4474], ["Si", 0.3333, 0.0, 0.4474], ["Si", 0.1667, 0.1667, 0.4474], ["Si", 0.3333, 0.5, 0.4474], ["Si", 0.5, 0.8333, 0.4474], ["Si", 0.5, 0.3333, 0.4474], ["Si", 0.6667, 0.6667, 0.4474], ["Si", 0.8333, 0.0, 0.4474], ["Si", 0.6667, 0.1667, 0.4474], ["Si", 0.8333, 0.5, 0.4474], ["Si", 0.0, 0.8333, 0.4474], ["Si", 0.0, 0.3333, 0.4474], ["C", 1.0, 0.5, 0.4334], ["C", 0.1667, 0.8333, 0.4334], ["C", 0.0, 0.0, 0.4334], ["C", 0.1667, 0.3333, 0.4334], ["C", 0.3333, 0.6667, 0.4334], ["C", 0.3333, 0.1667, 0.4334], ["C", 0.5, 0.5, 0.4334], ["C", 0.6667, 0.8333, 0.4334], ["C", 0.5, 1.0, 0.4334], ["C", 0.6667, 0.3333, 0.4334], ["C", 0.8333, 0.6667, 0.4334], ["C", 0.8333, 0.1667, 0.4334], ["Si", 1.0, 0.5, 0.3907], ["Si", 0.1667, 0.8333, 0.3907], ["Si", 0.0, 0.0, 0.3907], ["Si", 0.1667, 0.3333, 0.3907], ["Si", 0.3333, 0.6667, 0.3907], ["Si", 0.3333, 0.1667, 0.3907], ["Si", 0.5, 0.5, 0.3907], ["Si", 0.6667, 0.8333, 0.3907], ["Si", 0.5, 1.0, 0.3907], ["Si", 0.6667, 0.3333, 0.3907], ["Si", 0.8333, 0.6667, 0.3907], ["Si", 0.8333, 0.1667, 0.3907], ["C", 0.1667, 0.6667, 0.3765], ["C", 0.3333, 0.0, 0.3765], ["C", 0.1667, 0.1667, 0.3765], ["C", 0.3333, 0.5, 0.3765], ["C", 0.5, 0.8333, 0.3765], ["C", 0.5, 0.3333, 0.3765], ["C", 0.6667, 0.6667, 0.3765], ["C", 0.8333, 0.0, 0.3765], ["C", 0.6667, 0.1667, 0.3765], ["C", 0.8333, 0.5, 0.3765], ["C", 0.0, 0.8333, 0.3765], ["C", 0.0, 0.3333, 0.3765], ["H", 0.1667, 0.6667, 0.3524], ["H", 0.3333, 0.0, 0.3524], ["H", 0.1667, 0.1667, 0.3524], ["H", 0.3333, 0.5, 0.3524], ["H", 0.5, 0.8333, 0.3524], ["H", 0.5, 0.3333, 0.3524], ["H", 0.6667, 0.6667, 0.3524], ["H", 0.8333, 0.0, 0.3524], ["H", 0.6667, 0.1667, 0.3524], ["H", 0.8333, 0.5, 0.3524], ["H", 0.0, 0.8333, 0.3524], ["H", 0.0, 0.3333, 0.3524], ["Si", 0.9995, 0.4982, 0.0076], ["Si", 0.1678, 0.8328, 0.0001], ["Si", 0.9967, 0.9963, 0.9988], ["Si", 0.1706, 0.3318, 0.9981], ["Si", 0.335, 0.6648, 0.0009], ["Si", 0.3324, 0.1679, 0.9993], ["Si", 0.501, 0.5001, 0.0005], ["Si", 0.6675, 0.8318, 0.9993], ["Si", 0.4995, 0.0001, 0.0003], ["Si", 0.6641, 0.3292, 1.0], ["Si", 0.8319, 0.6691, 0.0006], ["Si", 0.8324, 0.1621, 0.999], ["C", 0.1673, 0.6653, 0.0146], ["C", 0.3334, 0.0007, 0.0138], ["C", 0.1637, 0.1636, 0.0135], ["C", 0.3329, 0.4988, 0.0144], ["C", 0.5007, 0.8336, 0.0139], ["C", 0.5005, 0.3327, 0.0144], ["C", 0.6661, 0.6669, 0.015], ["C", 0.8326, 0.9978, 0.014], ["C", 0.6668, 0.1649, 0.014], ["C", 0.8321, 0.4994, 0.0139], ["C", 0.0016, 0.8327, 0.0139], ["C", 0.0012, 0.3312, 0.013], ["Si", 0.1671, 0.6667, 0.0577], ["Si", 0.3333, 0.0009, 0.0564], ["Si", 0.166, 0.1659, 0.056], ["Si", 0.3335, 0.4995, 0.0566], ["Si", 0.501, 0.8335, 0.0565], ["Si", 0.4997, 0.3328, 0.0566], ["Si", 0.6663, 0.6671, 0.0569], ["Si", 0.8327, 0.9991, 0.0563], ["Si", 0.6659, 0.1655, 0.0565], ["Si", 0.8324, 0.4999, 0.0574], ["Si", 0.0005, 0.8341, 0.0564], ["Si", 0.0005, 0.3322, 0.057], ["C", 0.1667, 0.5, 0.0708], ["C", 0.3333, 0.8333, 0.0708], ["C", 0.1667, 1.0, 0.0708], ["C", 0.3333, 0.3333, 0.0708], ["C", 0.5, 0.6667, 0.0708], ["C", 0.5, 0.1667, 0.0708], ["C", 0.6667, 0.5, 0.0708], ["C", 0.8333, 0.8333, 0.0708], ["C", 0.6667, 1.0, 0.0708], ["C", 0.8333, 0.3333, 0.0708], ["C", 0.0, 0.6667, 0.0708], ["C", 0.0, 0.1667, 0.0708], ["Si", 0.1667, 0.5, 0.1135], ["Si", 0.3333, 0.8333, 0.1135], ["Si", 0.1667, 1.0, 0.1135], ["Si", 0.3333, 0.3333, 0.1135], ["Si", 0.5, 0.6667, 0.1135], ["Si", 0.5, 0.1667, 0.1135], ["Si", 0.6667, 0.5, 0.1135], ["Si", 0.8333, 0.8333, 0.1135], ["Si", 0.6667, 1.0, 0.1135], ["Si", 0.8333, 0.3333, 0.1135], ["Si", 0.0, 0.6667, 0.1135], ["Si", 0.0, 0.1667, 0.1135], ["C", 0.1667, 0.6667, 0.1277], ["C", 0.3333, 0.0, 0.1277], ["C", 0.1667, 0.1667, 0.1277], ["C", 0.3333, 0.5, 0.1277], ["C", 0.5, 0.8333, 0.1277], ["C", 0.5, 0.3333, 0.1277], ["C", 0.6667, 0.6667, 0.1277], ["C", 0.8333, 0.0, 0.1277], ["C", 0.6667, 0.1667, 0.1277], ["C", 0.8333, 0.5, 0.1277], ["C", 0.0, 0.8333, 0.1277], ["C", 0.0, 0.3333, 0.1277], ["Si", 0.1667, 0.6667, 0.1703], ["Si", 0.3333, 0.0, 0.1703], ["Si", 0.1667, 0.1667, 0.1703], ["Si", 0.3333, 0.5, 0.1703], ["Si", 0.5, 0.8333, 0.1703], ["Si", 0.5, 0.3333, 0.1703], ["Si", 0.6667, 0.6667, 0.1703], ["Si", 0.8333, 0.0, 0.1703], ["Si", 0.6667, 0.1667, 0.1703], ["Si", 0.8333, 0.5, 0.1703], ["Si", 0.0, 0.8333, 0.1703], ["Si", 0.0, 0.3333, 0.1703], ["C", 1.0, 0.5, 0.1843], ["C", 0.1667, 0.8333, 0.1843], ["C", 0.0, 0.0, 0.1843], ["C", 0.1667, 0.3333, 0.1843], ["C", 0.3333, 0.6667, 0.1843], ["C", 0.3333, 0.1667, 0.1843], ["C", 0.5, 0.5, 0.1843], ["C", 0.6667, 0.8333, 0.1843], ["C", 0.5, 1.0, 0.1843], ["C", 0.6667, 0.3333, 0.1843], ["C", 0.8333, 0.6667, 0.1843], ["C", 0.8333, 0.1667, 0.1843], ["Si", 1.0, 0.5, 0.227], ["Si", 0.1667, 0.8333, 0.227], ["Si", 0.0, 0.0, 0.227], ["Si", 0.1667, 0.3333, 0.227], ["Si", 0.3333, 0.6667, 0.227], ["Si", 0.3333, 0.1667, 0.227], ["Si", 0.5, 0.5, 0.227], ["Si", 0.6667, 0.8333, 0.227], ["Si", 0.5, 1.0, 0.227], ["Si", 0.6667, 0.3333, 0.227], ["Si", 0.8333, 0.6667, 0.227], ["Si", 0.8333, 0.1667, 0.227], ["C", 0.1667, 0.6667, 0.2412], ["C", 0.3333, 0.0, 0.2412], ["C", 0.1667, 0.1667, 0.2412], ["C", 0.3333, 0.5, 0.2412], ["C", 0.5, 0.8333, 0.2412], ["C", 0.5, 0.3333, 0.2412], ["C", 0.6667, 0.6667, 0.2412], ["C", 0.8333, 0.0, 0.2412], ["C", 0.6667, 0.1667, 0.2412], ["C", 0.8333, 0.5, 0.2412], ["C", 0.0, 0.8333, 0.2412], ["C", 0.0, 0.3333, 0.2412], ["H", 0.1667, 0.6667, 0.2653], ["H", 0.3333, 0.0, 0.2653], ["H", 0.1667, 0.1667, 0.2653], ["H", 0.3333, 0.5, 0.2653], ["H", 0.5, 0.8333, 0.2653], ["H", 0.5, 0.3333, 0.2653], ["H", 0.6667, 0.6667, 0.2653], ["H", 0.8333, 0.0, 0.2653], ["H", 0.6667, 0.1667, 0.2653], ["H", 0.8333, 0.5, 0.2653], ["H", 0.0, 0.8333, 0.2653], ["H", 0.0, 0.3333, 0.2653], ["Y", 0.7099, 0.5026, 0.9301], ["O", 0.6134, 0.8507, 0.7941], ["O", 0.6457, 0.3168, 0.6543], ["O", 0.8524, 0.5581, 0.7289], ["Ti", 0.8691, 0.4642, 0.8746], ["O", 0.4972, 0.4986, 0.6525], ["O", 0.2131, 0.1734, 0.7054], ["O", 0.0272, 0.1114, 0.8378], ["Ti", 0.3445, 0.8387, 0.9414], ["Ti", 0.3382, 0.8252, 0.6802], ["Ti", 0.2418, 0.521, 0.7934], ["O", 0.7695, 0.7738, 0.8391], ["O", 0.0072, 0.3513, 0.7075], ["Ti", 0.5241, 0.0441, 0.8535], ["Ti", 0.8493, 0.7484, 0.7963], ["O", 0.7236, 0.9819, 0.8455], ["N", 0.2119, 0.3257, 0.7873], ["O", 0.3358, 0.1839, 0.9629], ["Y", 0.9688, 0.6411, 0.6865], ["O", 0.4454, 0.5644, 0.8102], ["O", 0.294, 0.8655, 0.7591], ["O", 0.4831, 0.3391, 0.912], ["O", 0.2562, 0.8478, 0.9056], ["O", 0.3795, 0.6429, 0.7614], ["Ti", 0.5026, 0.1993, 0.6798], ["O", 0.9393, 0.7558, 0.9164], ["O", 0.3557, 0.4979, 0.9121], ["O", 0.5674, 0.3916, 0.8245], ["O", 0.8219, 0.67, 0.9646], ["O", 0.4952, 0.9979, 0.9622], ["O", 0.6672, 0.8225, 0.962], ["O", 0.3693, 0.0718, 0.8581], ["Ti", 0.2211, 0.0972, 0.8456], ["O", 0.166, 0.3528, 0.6541], ["O", 0.6049, 0.091, 0.8885], ["N", 0.0093, 0.7689, 0.7723], ["O", 0.4854, 0.9987, 0.6549], ["N", 0.3633, 0.1251, 0.7524], ["O", 0.3156, 0.4878, 0.7062], ["Ti", 0.7164, 0.3713, 0.8125], ["Y", 0.8066, 0.152, 0.7008], ["Ti", 0.655, 0.4713, 0.7445], ["Ti", 0.1776, 0.9574, 0.77], ["O", 0.7073, 0.6485, 0.7688], ["O", 0.8234, 0.1632, 0.6545], ["O", 0.739, 0.5202, 0.8775], ["Y", 0.2975, 0.6641, 0.8738], ["N", 0.4972, 0.5005, 0.9619], ["O", 0.3336, 0.9974, 0.6996], ["O", 0.3355, 0.6823, 0.6543], ["Y", 0.6945, 0.1747, 0.9322], ["O", 0.2064, 0.554, 0.8298], ["O", 0.86, 0.9558, 0.9006], ["Ti", 0.479, 0.4987, 0.6921], ["O", 0.5197, 0.3547, 0.7062], ["O", 0.1689, 0.8365, 0.6555], ["O", 0.6268, 0.0336, 0.7553], ["Ti", 0.2802, 0.2387, 0.7432], ["O", 0.8374, 0.389, 0.9123], ["Ti", 0.876, 0.9549, 0.8589], ["Ti", 0.5876, 0.7861, 0.8342], ["O", 0.462, 0.4009, 0.761], ["N", 0.9986, 0.9976, 0.6569], ["O", 0.4504, 0.7878, 0.915], ["O", 0.6585, 0.6776, 0.9155], ["O", 0.6071, 0.1371, 0.8146], ["O", 0.1082, 0.5576, 0.7677], ["Ti", 0.4519, 0.0282, 0.7361], ["O", 0.4417, 0.8486, 0.8451], ["N", 0.181, 0.6645, 0.7026], ["O", 0.3342, 0.1567, 0.6541], ["O", 0.8312, 0.6816, 0.6554], ["O", 0.6875, 0.836, 0.6541], ["Ti", 0.4075, 0.3887, 0.8026], ["O", 0.0117, 0.5029, 0.6551], ["O", 0.3157, 0.2946, 0.8444], ["O", 0.0578, 0.6307, 0.8736], ["Ti", 0.6952, 0.0538, 0.7932], ["O", 0.6324, 0.6448, 0.7105], ["Ti", 0.0291, 0.1354, 0.7947], ["O", 0.6709, 0.3283, 0.9635], ["Ti", 0.0786, 0.7984, 0.8905], ["O", 0.4479, 0.839, 0.7156], ["O", 0.8656, 0.5715, 0.8093], ["O", 0.9732, 0.9731, 0.9622], ["Ti", 0.9364, 0.5671, 0.7679], ["O", 0.2037, 0.031, 0.8081], ["Ti", 0.3538, 0.3445, 0.9406], ["Y", 0.6136, 0.7912, 0.7444], ["O", 0.895, 0.934, 0.7909], ["O", 0.0051, 0.8581, 0.7024], ["Ti", 0.1488, 0.466, 0.6837], ["O", 0.1881, 0.8215, 0.9641], ["O", 0.4936, 0.654, 0.8637], ["O", 0.3408, 0.6779, 0.9638], ["O", 0.821, 0.3424, 0.8435], ["Ti", 0.2674, 0.6985, 0.7406], ["Ti", 0.8342, 0.8556, 0.6796], ["Ti", 0.1521, 0.0107, 0.682], ["O", 0.8891, 0.1811, 0.7883], ["Ti", 0.8387, 0.8457, 0.9347], ["O", 0.0652, 0.9316, 0.8666], ["Ti", 0.496, 0.6562, 0.9336], ["Y", 0.5081, 0.4605, 0.8708], ["N", 0.724, 0.3827, 0.7697], ["O", 0.8341, 0.1596, 0.9631], ["O", 0.7903, 0.9431, 0.7112], ["O", 0.6044, 0.1606, 0.7084], ["O", 0.1872, 0.3335, 0.962], ["O", 0.1051, 0.083, 0.7585]]}, "definitions": "The barrier for holes is the channel's valence edge less the insulator's, and that for electrons is the insulator's conduction edge less the channel's. By our own rule, the glass's valence edge passes over one filled level for every 20 anions, which in oxides usually puts it 0.2 to 0.7 eV under the highest, and with nitrogen can put it further. Its conduction edge passes over up to as many empty levels that are spread over fewer than ten atoms.", "run_times": ["r²SCAN and HSE06 on the channel's crystal (8 atoms): 8 s on 16 vCPUs (Intel Xeon).", "melt, quench and vibrations of the glass with PET-MAD, 6 runs (104 atoms): 1,960 to 2,512 s each on 4 vCPUs (AMD EPYC).", "r²SCAN relaxation of the glass in the DFT code, 6 runs (104 atoms): 264 to 847 s each on 16 vCPUs (Intel Xeon).", "levels of the glass in the DFT code, once with HSE06 and twice with dielectric-dependent PBE0, 6 runs (104 atoms): 392 to 1,032 s each on 16 vCPUs (Intel Xeon).", "melt and quench of the insulator on the channel with PET-MAD, 10 runs (278 atoms): 1,164 to 3,029 s each on 16 vCPUs (AMD EPYC).", "r²SCAN relaxation of the stack in the DFT code, 10 runs (374 atoms): 220 to 716 s each on 16 vCPUs (Intel Xeon)."]}